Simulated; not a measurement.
{"formula": "Li2PaSe3", "space_group": "Immm", "property": "altermagnetism and spin splitting", "method": {"name": "r²SCAN+rVV10", "program": "dft", "known_error": "Its classing of a given order agreed with a second analysis for all 137 antiferromagnets in our tests, so it is as sure as the calculated order and structure."}, "notes": ["These values belong to the calculated collinear order, which may well not be the real one, and another order would have others.", "The values leave out spin–orbit coupling.", "The remaining notes are on the crystal's structure and ground state.", "Few compounds of Pa have been made, so a missing competing phase is likelier than usual.", "A partly filled 5f shell has several states in r²SCAN, and a calculation can end in one that is up to 0.1 eV per atom above the lowest, with another gap and another ranking of the magnetic orders.", "The moments on protactinium are the spins alone, without the orbital moment, which opposes the spin and is usually as large or larger. The real moments on protactinium, and their order, may be quite different, or they may vanish.", "r²SCAN puts the filled 5f levels of protactinium too high and the empty ones too low, so the real gap may be much wider than r²SCAN's.", "With spin–orbit coupling a gap in r²SCAN+rVV10 is usually too narrow, so it needn't be nearer the real one than the gap without.", "r²SCAN+rVV10 can choose the wrong magnetic order, or give one to a crystal that really has none."], "values": {"is_altermagnet": false, "largest_spin_moment_within_a_sphere_μB": 0.98}, "structure": {"cell": {"a": 4.101, "b": 5.675, "c": 11.802}, "sites": [["Li", "4i", 0, 0, 0.3388], ["Pa", "2a", 0, 0, 0], ["Se", "2d", 0.5, 0, 0.5], ["Se", "4j", 0.5, 0, 0.1678]], "relaxed_in": "r²SCAN+rVV10", "starting_structure": "a calculated one, made by putting other elements into a structure from the Materials Project or the Crystallography Open Database and relaxing it with the learned potential PET-OMat"}, "ground_state": {"method": "r²SCAN+rVV10", "program": "dft", "energy_above_hull_meV_per_atom": 0, "magnetic_order": "antiferromagnetic"}, "notes_on_the_results": {"notes": ["In the calculated order, spins are opposed in all of the Pa–Pa pairs at 4.10 Å and in all at 5.68 Å. The real crystal's pattern can be another.", "It isn't an altermagnet, since a translation takes one spin's atoms to the other's, which makes the two spins' bands the same at every k-point. None of the orders that were searched is one.", "The remaining notes are on the crystal's structure and ground state.", "The crystal's relaxation began in space group C2/m with 6 atoms in the primitive cell, and ended within 0.03 Å of the higher symmetry of space group Immm."]}}